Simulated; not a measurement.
{"formula": "C20H15N2OP", "space_group": "P-1", "property": "band gap", "method": {"name": "HSE06, without phonons or spin–orbit coupling, but for the values that name the coupling", "program": "dft", "known_error": ""}, "notes": ["Coordinates of k are in the reciprocal axes of the conventional cell."], "structure": {"cell": {"a": 8.242, "b": 10.434, "c": 10.366, "alpha": 111.44, "beta": 103.53, "gamma": 92.09}, "sites": [["C", "2i", 0.0461, 0.2411, 0.1659], ["C", "2i", 0.0745, 0.1803, 0.2646], ["C", "2i", 0.1174, 0.7254, 0.3423], ["C", "2i", 0.1199, 0.1962, 0.0498], ["C", "2i", 0.156, 0.2045, 0.842], ["C", "2i", 0.1872, 0.6111, 0.2662], ["C", "2i", 0.1785, 0.0742, 0.2526], ["C", "2i", 0.2106, 0.4395, 0.7604], ["C", "2i", 0.2212, 0.8402, 0.4539], ["C", "2i", 0.2171, 0.4953, 0.6573], ["C", "2i", 0.224, 0.0877, 0.0365], ["C", "2i", 0.2618, 0.099, 0.8307], ["C", "2i", 0.2518, 0.0282, 0.1407], ["C", "2i", 0.2877, 0.518, 0.9052], ["C", "2i", 0.2995, 0.6282, 0.6992], ["C", "2i", 0.3606, 0.611, 0.3036], ["C", "2i", 0.3698, 0.6513, 0.9466], ["C", "2i", 0.3754, 0.7068, 0.8442], ["C", "2i", 0.3943, 0.8395, 0.4894], ["C", "2i", 0.4642, 0.725, 0.4153], ["H", "2i", 0.035, 0.6788, 0.828], ["H", "2i", 0.0167, 0.2115, 0.3532], ["H", "2i", 0.1068, 0.5228, 0.1783], ["H", "2i", 0.1592, 0.4339, 0.5442], ["H", "2i", 0.1656, 0.9293, 0.5105], ["H", "2i", 0.1987, 0.03, 0.3339], ["H", "2i", 0.2831, 0.4759, 0.9858], ["H", "2i", 0.3043, 0.6709, 0.619], ["H", "2i", 0.3169, 0.0633, 0.7404], ["H", "2i", 0.3306, 0.9457, 0.1282], ["H", "2i", 0.4155, 0.5216, 0.2464], ["H", "2i", 0.4279, 0.7117, 0.0598], ["H", "2i", 0.4344, 0.8122, 0.8771], ["H", "2i", 0.4005, 0.2738, 0.5559], ["H", "2i", 0.4758, 0.9283, 0.5757], ["P", "2i", 0.1049, 0.2648, 0.6951], ["O", "2i", 0.1533, 0.1669, 0.5683], ["N", "2i", 0.0879, 0.2541, 0.9504], ["N", "2i", 0.2963, 0.0418, 0.9259]], "relaxed_in": "r²SCAN+rVV10", "starting_structure": "a measured one from the Crystallography Open Database"}, "values": {"band_gap_eV": 3.81, "gap_type": "indirect, but nearly direct", "valence_top_at": "zone-boundary point k = (0, 0.5, 0)", "conduction_bottom_at": "zone-boundary point k = (0.5, −0.5, 0)", "least_direct_gap_eV": 3.83, "least_direct_gap_at": "zone-boundary point k = (0.5, −0.5, 0)", "band_gap_with_spin_orbit_eV": 3.81}, "ground_state": {"method": "r²SCAN+rVV10", "program": "dft", "energy_above_hull_meV_per_atom": 221, "band_gap_eV": 2.69, "magnetic_order": "none"}, "notes_on_the_results": {"notes": ["Spin–orbit coupling doesn't change the gap in r²SCAN on this structure, and so is taken not to change HSE06's."]}, "run_times": {"this_property": ["HSE06 single point with band energies (78 atoms, 12 k-points, bands at 6 k-points): 48 s on 32 vCPUs (Intel Xeon).", "r²SCAN single point, 2 runs (78 atoms): 10 s (12 k-points) and 33 s (60 k-points) on 16 vCPUs (Intel Xeon).", "r²SCAN single point with band energies, 2 runs (78 atoms, 12 k-points): 43 s (bands at 37 k-points) and 53 s (bands at 69 k-points) on 16 vCPUs (Intel Xeon).", "r²SCAN+SOC single point with band energies (78 atoms, 12 k-points, with a search for the band edges over many further k-points): 43 s on 16 vCPUs (Intel Xeon).", "Together these used 74 vCPU-minutes.", "Of these, the runs added for a study of the band edges with spin–orbit coupling (methods run: r²SCAN, r²SCAN+SOC) used 49 vCPU-minutes.", "A calculation may also rest on runs that weren't added for it."]}}